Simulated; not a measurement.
{"formula": "Y2NICl2", "space_group": "C2/m", "property": "relaxed structure and formation energy", "method": {"name": "r²SCAN+rVV10", "program": "dft", "known_error": "On layered crystals in our tests, it missed measured formation enthalpies by 0.08 eV per atom and volumes by 1.9% on average. Its competing phases and elements may have used any of our builds. Put on one zero, their energies agreed within 0.13 meV per atom in nine of ten, but about one magnetic run in fifty ended in another state."}, "notes": ["The values with spin–orbit coupling rest on a further run, with no atom moved. All the others leave it out.", "The hull is built from a list of measured and predicted phases of these elements, in the same method. Most of those were relaxed by a learned potential and then loosely by DFT, which in a few left the potential's cell as it was.", "In our tests the cohesive energies of 22 transition metals missed by 0.4 eV per atom on average, and a compound carries its elements' errors in proportion.", "A label such as Y1 counts that element's sites, in the structure's order.", "Our list of phases has no other structure of this formula, so none was compared.", "The gap of a halide in r²SCAN+rVV10 is typically 25 to 35% too narrow, by our tests."], "caution": "Some of these results are doubtful; see the notes after them.", "values": {"formation_energy_eV_per_atom": -2.235, "energy_above_hull_meV_per_atom": 41, "cohesive_energy_eV_per_atom": 5.16, "band_gap_eV": 2.19, "gap_is_direct": false, "least_direct_gap_eV": 2.29, "density_g_per_cm3": 3.95, "volume_Å3_per_atom": 27.28, "magnetic_order": "none", "formation_energy_with_spin_orbit_eV_per_atom": -2.231, "band_gap_with_spin_orbit_eV": 2.15, "least_direct_gap_with_spin_orbit_eV": 2.18, "dimensions_of_bonding": 2, "is_polar": false, "nearest_neighbours_Å": {"Y–N": 2.22, "Y–Cl": 2.73, "Y–I": 3.1}, "neighbours": {"Y1": "2 N at 2.22 and 2.25 Å (83° apart), 2 Cl at 2.73 Å and 2 I at 3.10 Å [YN₂Cl₂I₂ trigonal prism]", "Y2": "2 N at 2.31 Å (113° apart), 4 Cl (2 at 2.76 and 2 at 2.87 Å) and 1 I at 3.23 Å", "N": "4 Y (1 at 2.22, 1 at 2.25 and 2 at 2.31 Å)", "I": "3 Y (2 at 3.10 and 1 at 3.23 Å)", "Cl1": "3 Y (1 at 2.76 and 2 at 2.87 Å)", "Cl2": "3 Y (2 at 2.73 and 1 at 2.76 Å)"}, "shortest_distances_of_other_pairs_Å": {"Y–Y": 3.34}, "lowest_mixture_of_other_formulas": [{"formula": "Y2NCl3", "space_group": "Pbcn", "share_of_atoms": 0.667, "formation_energy_eV_per_atom": -2.533, "structure_is_by_analogy": true}, {"formula": "YI3", "space_group": "R-3", "share_of_atoms": 0.222, "formation_energy_eV_per_atom": -1.624, "structure_is_from": "the Materials Project"}, {"formula": "YN", "space_group": "Fm-3m", "share_of_atoms": 0.111, "formation_energy_eV_per_atom": -2.035, "structure_is_from": "the Materials Project"}], "energy_above_that_mixture_meV_per_atom": 41}, "structure": {"cell": {"a": 19.086, "b": 3.854, "c": 12.171, "beta": 133.01}, "sites": [["Y", "4i", 0.0798, 0, 0.1875], ["Y", "4i", 0.3576, 0, 0.0039], ["N", "4i", 0.0805, 0, 0.0061], ["I", "4i", 0.2472, 0, 0.6525], ["Cl", "4i", 0.1648, 0, 0.8469], ["Cl", "4i", 0.4632, 0, 0.7079]], "relaxed_in": "r²SCAN+rVV10", "before_relaxation": {"source": "a calculated one, made by putting other elements into a structure from the Materials Project or the Crystallography Open Database and relaxing it with the learned potential PET-OMat", "space_group": "C2/m", "cell": {"a": 19.246, "b": 3.873, "c": 13.38, "beta": 129.08}, "sites": [["Y", "4i", 0.069, 0, 0.1603], ["Y", "4i", 0.358, 0, 0.0037], ["N", "4i", 0.0798, 0, 0.0048], ["I", "4i", 0.2685, 0, 0.6993], ["Cl", "4i", 0.1748, 0, 0.869], ["Cl", "4i", 0.4784, 0, 0.7475]]}}, "notes_on_the_results": {"notes": ["DFT reaches this structure both by itself and after a learned potential has taken the relaxation's first steps. No distortion of lower symmetry was looked for, except any that an order of spins or orbitals brings, so the crystal may be unstable against one.", "The crystal's relaxation moved far from the starting structure.", "Through its 2 N, 2 I and 2 Cl, Y1 shares edges with 7 Y. Through its 2 N, 1 I and 4 Cl, Y2 shares edges with 8 Y.", "The strongest bonds, judged by their lengths, form layers, and the shortest contact between those is I–Cl at 3.88 Å.", "The formation energy is relative to hcp Y (ferromagnetic in r²SCAN+rVV10, unlike the real metal; the moments lower that metal by about 40 meV per Y atom), N₂ molecules, solid I₂ and Cl₂ molecules.", "No moments survive from a start with parallel spins.", "The band gap is indirect, from the zone-boundary point k = (0.5, 0.5, 0) to Γ. The least direct gap lies at the zone-boundary point k = (0, 0, 0.5). Here k is in the reciprocal axes of the conventional cell."]}, "run_times": {"relaxation_and_ground_state": ["The learned potential PET-MAD, first guess at the structure, which DFT may not use (12 atoms): 11 s on 4 vCPUs (Intel Xeon).", "r²SCAN+rVV10 single point, 3 runs (12 atoms): from 10 s (20 k-points) to 13 s (24 k-points, spin-polarised) on 4 vCPUs, summing to 35 s.", "r²SCAN+rVV10 relaxation, 2 runs (12 atoms): 20 s (20 k-points, 7 steps) and 21 s (36 k-points, 8 steps) on 4 vCPUs (Intel Xeon).", "r²SCAN+rVV10 relaxation (12 atoms, 20 k-points, 4 steps): 8 s on 16 vCPUs (Intel Xeon).", "r²SCAN+rVV10 relaxation (12 atoms, 120 k-points, 2 steps): 3 s on one H100 GPU.", "r²SCAN+rVV10 single point with band energies (12 atoms, 36 k-points, bands at 61 k-points): 10 s on 4 vCPUs (AMD EPYC 9R45).", "r²SCAN+rVV10 single point with band energies (12 atoms, 36 k-points, bands at 18 k-points): 4 s on 16 vCPUs (AMD EPYC).", "r²SCAN+rVV10+SOC single point with band energies (12 atoms, 20 k-points, bands at 10 k-points): 8 s on 16 vCPUs (AMD EPYC).", "Together these used 12 vCPU-minutes and 3 s of an H100."]}}